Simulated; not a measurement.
{"material": "A free film of polar orthorhombic (Pca2₁) ZrO2 with (110) faces, 8 layers of cations thick, at its crystal's own lattice, with 3 × (O replaced by NH) on each face of the cell", "series": ["A free film of polar orthorhombic (Pca2₁) ZrO2 with (110) faces, 8 layers of cations thick, at its crystal's own lattice, with both faces ended alike. What changes is the ending.", "A free film of a compound in the phase polar orthorhombic (Pca2₁) with (110) faces, 8 layers of cations thick, at its crystal's own lattice, with 3 × (O replaced by NH) on each face of the cell. What changes is the compound.", "A free film of ZrO2 with faces that come from the fluorite cube's {110}, 8 layers of cations thick, at its crystal's own lattice, with 3 × (O replaced by NH) on each face of the cell. What changes is the phase and its face.", "A free film of polar orthorhombic (Pca2₁) ZrO2 with (110) faces, 8 layers of cations thick, at its crystal's own lattice, with n × (O replaced by NH) on each face of the cell. What changes is the number n."], "method": "Plane-wave PAW DFT in VASP 6.6.1, with static nuclei and a 600 eV cutoff, on a neutral periodic film of Zr16O26N6H6 with 14 Å of vacuum and a dipole correction. It was cut from the crystal's r²SCAN+rVV10 structure (indexed on a cell of 5.273, 5.062 and 5.085 Å at 90.0°, 90.0° and 90.0°), with a face of 5.085 × 7.310 Å at 90.0°. Energies are on a 2×1 k-mesh that is shifted off Γ. Levels are on a 2×2 one with Γ, which can miss a band's edge, and so are HSE06's energies, as differences from r²SCAN+rVV10's. One-shot HSE06 is HSE06's energy and levels on r²SCAN+rVV10's orbitals, without self-consistency. There is no vibrational energy, substrate or electrode. The learned potential PET-MAD, with an electrostatic term of ours, relaxed 715 arrangements of a face on 1 cut of the crystal, with the inside held, and then 47 whole films. It also relaxed 4 starts made from the forms that like films take at another thickness or strain, in a smaller cell or in a like compound. With steps from PET-MAD, r²SCAN+rVV10 relaxed 5 structures, and this is the lowest that keeps the phase. The others ended +0.22, +0.56, +0.56 and +0.60 eV from it. No larger cell was searched, and no other phase unless this film or a like one fell into it. Every atom was free, with no symmetry. The other functionals' values are single points on that structure and on its crystal's. By our own marks, a film keeps its phase if at most a twentieth of its middle layers' bonds break, as few are new, and as vectors they lie within 0.35 Å of the crystal's on average. A bond that moves by over 1.2 Å counts as broken.", "known_errors": ["We have no measured energy for this sort of ending.", "The crystals' ionisation energies in HSE06, one-shot or self-consistent, against 9 from photoemission on oxides and GaN: 7% off on average (our mark is 10%), and 3 are too large in size; the changes between them are 71% off (mark 50%), and 24 of 27 go the right way. This missed our marks.", "A search with twice the effort, from another seed, found a lower form, by over 0.02 J/m², in 3 of 34 films with an ending or moved ions that keep their phase. The largest gain was 0.09 J/m², or 8% of their mean surface energy.", "The records give the forms so found, but a film with no such start may have missed as much.", "With hydrogen on the faces, the levels depend on which of several nearly tied arrangements is lowest. In 33 of our first 94 watered films with several forms, those within 0.1 eV of each other differed by over 0.5 eV in the vacuum's step, and by up to 1.9 eV, or 30% of an ionisation energy.", "In PBEsol, Quantum ESPRESSO's energies for each area differ from VASP's by 1.1% on average, in 82 of our bare films.", "On average over the 319 of our bare ZrO2 films that had both, one-shot HSE06 differs from self-consistent HSE06 by 0.2% in the energy for each area, +0.05 eV (+0.6%) in the ionisation energy and +0.12 eV (+2.4%) in the gap."], "thickness_at_the_crystal's_density_nm": 1.46, "r²SCAN+rVV10_phase": "Of the 78 bonds that its middle has as cut, it has broken 0, and it has made 0 new. As vectors they lie 0.16 Å from the crystal's. The coordination there is 6.6. So it keeps its phase.", "energies": {"about": "The film's energy over that of its crystal and the gases, for the area of its two faces, so it's their mean. The cell takes up 6 NH3 and gives off 6 H2O, as free molecules at 0 K.", "surface_energy_J_per_m2": {"r²SCAN+rVV10": 3.17, "r²SCAN": 2.968, "PBEsol": 2.721, "LDA": 2.961, "one-shot HSE06": 2.746, "HSE06": 2.745, "spread_as_percent_of_the_main_value": 14}, "the_compound's_usual_phase": "monoclinic (P2₁/c)", "the_film's_energy_over_that_phase's_crystal_and_the_gases_meV_per_cation": {"r²SCAN+rVV10": 953.9, "r²SCAN": 910.7, "PBEsol": 841.4, "LDA": 898.8, "one-shot HSE06": 858.6, "HSE06": 858.7}, "its_own_crystal's_part_of_that_meV_per_cation": {"r²SCAN+rVV10": 34.8, "r²SCAN": 50.0, "PBEsol": 52.3, "LDA": 40.1, "one-shot HSE06": 62.4, "HSE06": 62.7}, "coverage": "8.07 × (O replaced by NH) per nm²", "energy_of_the_change_from_the_bare_film_eV": {"for": "each (O replaced by NH)", "r²SCAN+rVV10": 0.993, "r²SCAN": 1.016, "PBEsol": 0.924, "LDA": 0.958, "one-shot HSE06": 0.939, "HSE06": 0.94, "methods_agree_on_the_sign": "yes"}}, "r²SCAN+rVV10_stress": {"about": "The film's stress beyond its crystal's, as the mean of its two faces. It's positive where a face would shrink, and x is along the cell's first axis.", "surface_stress_N_per_m": {"xx": -3.57, "yy": 6.16, "xy": -0.02}}, "r²SCAN+rVV10_polarisation": {"cations'_mean_shift_against_the_anions_along_x_y_and_the_normal_A": {"in_the_crystal": [-0.289, 0.0, 0.0], "in_the_film's_middle": [-0.219, 0.0, 0.0]}, "about_that_shift": "The film's is the crystal's, plus the mean change in each middle cation's offset from the centre of the 8 anions that are its nearest in the unstrained crystal.", "that_shift_in_the_middle_along_the_crystal's_as_percent_of_it": 76}, "levels_eV": {"the_top's_vacuum_over_the_bottom's": {"r²SCAN+rVV10": 0.0, "r²SCAN": 0.0, "PBEsol": 0.0, "LDA": 0.0, "HSE06": 0.0}, "about_the_edges": "Against the vacuum beside each face. The film's own edges are its last filled and first empty levels, wherever in the film they lie. The crystal's edges are those of the bulk, placed by the mean potential at the middle layers' cations, so they leave out surface states and confinement.", "the_film's_own_edges": {"r²SCAN+rVV10": {"top": {"ionisation_energy": 4.67, "electron_affinity": 1.07}, "bottom": {"ionisation_energy": 4.67, "electron_affinity": 1.08}, "gap": 3.59}, "one-shot HSE06": {"top": {"ionisation_energy": 5.26, "electron_affinity": 0.81}, "bottom": {"ionisation_energy": 5.26, "electron_affinity": 0.81}, "gap": 4.45}, "HSE06": {"top": {"ionisation_energy": 5.18, "electron_affinity": 0.92}, "bottom": {"ionisation_energy": 5.18, "electron_affinity": 0.92}, "gap": 4.26}}, "the_crystal's_edges": {"r²SCAN+rVV10": {"top": {"ionisation_energy": 5.41, "electron_affinity": 1.03}, "bottom": {"ionisation_energy": 5.41, "electron_affinity": 1.03}, "gap": 4.38}, "one-shot HSE06": {"top": {"ionisation_energy": 6.16, "electron_affinity": 0.55}, "bottom": {"ionisation_energy": 6.16, "electron_affinity": 0.55}, "gap": 5.61}, "HSE06": {"top": {"ionisation_energy": 6.04, "electron_affinity": 0.53}, "bottom": {"ionisation_energy": 6.04, "electron_affinity": 0.54}, "gap": 5.5}}, "change_in_the_crystal's_ionisation_energy_from_the_bare_film_as_the_faces'_mean": {"r²SCAN+rVV10": -0.7, "one-shot HSE06": -0.69, "HSE06": -0.74, "methods_agree_on_the_sign": "yes"}}, "r²SCAN+rVV10_structure": {"about": "Coordinations are Hoppe's effective ones, with their weighted bond lengths. An anion's charge is Bader's, with its hydrogens'. A face's anions are those down to 1.2 Å under its outer layer of cations.", "space_group_within_0.05_A": "P2_1", "its_cut_leaves_two_like_faces": true, "the_crystal": {"coordination": 6.8, "bond_A": 2.148, "bader_charge_e": 2.68, "anions": ["4 O on 3 cations at 2.12 Å, -1.33 e", "4 O on 4 cations at 2.19 Å, -1.35 e"]}, "layers_of_cations_from_the_top": {"coordination": [5.4, 6.1, 6.7, 6.5, 6.5, 6.7, 6.1, 5.4], "bond_A": [2.147, 2.14, 2.159, 2.136, 2.136, 2.159, 2.14, 2.147], "bader_charge_e": [2.54, 2.6, 2.67, 2.68, 2.68, 2.67, 2.6, 2.54]}, "spacings_between_them_A": [1.523, 2.012, 1.665, 2.012, 1.665, 2.013, 1.522], "their_changes_from_the_crystal's_percent": [-4.9, -1.9, 4.0, -1.9, 4.0, -1.9, -4.9], "each_face's_anions_and_any_foreign_ones_inside": {"top": ["1 NH on 3 cations at 2.26 Å, -1.21 e", "1 NH2 on 2 cations at 2.43 Å, -0.69 e", "3 O on 3 cations at 2.13 Å, -1.33 e"], "bottom": ["1 NH on 3 cations at 2.26 Å, -1.21 e", "1 NH2 on 2 cations at 2.42 Å, -0.68 e", "3 O on 3 cations at 2.13 Å, -1.33 e"], "inside": ["2 N on 4 cations at 2.16 Å, -1.69 e"]}, "cell_A": [[5.085, 0.0, 0.0], [0.0, 7.31, 0.0], [0.0, 0.0, 30.7]], "fractional_positions": {"H": "0.8294 0.0395 0.7726; 0.1094 0.0277 0.7472; 0.3307 0.5248 0.7424; 0.8305 0.7203 0.2576; 0.6096 0.2175 0.2530; 0.3302 0.2053 0.2274", "N": "0.9109 0.0302 0.7422; 0.4780 0.5270 0.7200; 0.9936 0.2483 0.6511; 0.4938 0.9967 0.3488; 0.9780 0.7182 0.2800; 0.4110 0.2148 0.2578", "O": "0.9573 0.5146 0.7087; 0.4883 0.0149 0.7004; 0.0494 0.8067 0.6674; 0.4949 0.3035 0.6455; 0.5541 0.7114 0.6441; 0.0860 0.5889 0.5966; 0.5191 0.0123 0.5958; 0.0123 0.9806 0.5875; 0.6031 0.4877 0.5694; 0.1097 0.2802 0.5508; 0.5094 0.7820 0.5289; 0.6100 0.1670 0.5246; 0.0075 0.7525 0.5228; 0.5076 0.4923 0.4771; 0.1102 0.0777 0.4754; 0.0094 0.4628 0.4710; 0.6100 0.9646 0.4491; 0.1029 0.7571 0.4304; 0.5124 0.2643 0.4124; 0.0190 0.2324 0.4042; 0.5857 0.6560 0.4033; 0.0538 0.5333 0.3559; 0.9949 0.9412 0.3544; 0.5491 0.4381 0.3326; 0.9878 0.2298 0.2995; 0.4570 0.7302 0.2913", "Zr": "0.7224 0.7669 0.7033; 0.7280 0.2769 0.7010; 0.2234 0.5204 0.6589; 0.2562 0.0322 0.6462; 0.7668 0.2450 0.5897; 0.7557 0.7530 0.5842; 0.2606 0.0113 0.5335; 0.2571 0.5255 0.5320; 0.7570 0.7191 0.4679; 0.7605 0.2334 0.4664; 0.2558 0.4918 0.4157; 0.2668 0.9997 0.4102; 0.7563 0.2125 0.3538; 0.7231 0.7244 0.3410; 0.2280 0.9682 0.2990; 0.2220 0.4780 0.2966"}}, "run_times": ["a crystal's r²SCAN+rVV10 relaxation in VASP, with steps from PET-MAD, 10 runs (12 to 24 atoms): 274 to 1,537 s each on 16 vCPUs (AMD EPYC, Intel Xeon).", "a search of the faces with the learned potential PET-MAD, 5 runs (48 to 54 atoms): 100 to 561 s each on 16 vCPUs (AMD EPYC, Intel Xeon).", "a film's r²SCAN+rVV10 relaxation in VASP, with steps from PET-MAD, 6 runs (48 to 54 atoms): 347 to 1,095 s each on 16 vCPUs (AMD EPYC).", "relaxations with the learned potential PET-MAD, 5 runs (48 to 54 atoms): 22 to 105 s each on 8 vCPUs (AMD EPYC, Intel Xeon).", "a film's single points in VASP, in r²SCAN+rVV10, r²SCAN, PBEsol and the LDA, with Bader's charges by critic2, 2 runs (48 to 54 atoms): 791 to 928 s each on 16 vCPUs (AMD EPYC).", "a film's one-shot HSE06 single point in VASP, after one in r²SCAN+rVV10, 2 runs (48 to 54 atoms): 756 to 789 s each on 16 vCPUs (AMD EPYC).", "a film's HSE06 single point in VASP, after one in r²SCAN+rVV10, 2 runs (48 to 54 atoms): 3,651 to 6,338 s each on 32 vCPUs (AMD EPYC).", "a crystal's single points in VASP, in r²SCAN+rVV10, r²SCAN, PBEsol and the LDA, with Bader's charges by critic2 (12 atoms): 159 s on 8 vCPUs (AMD EPYC).", "a crystal's one-shot HSE06 single point in VASP, after one in r²SCAN+rVV10, 3 runs (12 atoms): 171 to 278 s each on 8 vCPUs (AMD EPYC).", "a crystal's HSE06 single point in VASP, after one in r²SCAN+rVV10, 3 runs (12 atoms): 888 to 1,197 s each on 32 vCPUs (AMD EPYC).", "a crystal's single points in VASP, in r²SCAN+rVV10, r²SCAN, PBEsol and the LDA, with Bader's charges by critic2, 2 runs (12 atoms): 179 to 240 s each on 16 vCPUs (AMD EPYC).", "a crystal's r²SCAN+rVV10 relaxation in VASP, with steps from PET-MAD, 2 runs (12 atoms): 330 to 446 s each on 8 vCPUs (Intel Xeon).", "a molecule's r²SCAN+rVV10 relaxation in VASP, and its single points in the other functionals, 2 runs (3 to 4 atoms): 344 to 457 s each on 16 vCPUs (AMD EPYC, Intel Xeon)."]}